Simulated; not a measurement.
{"fragment": "SiH3N(CH3)2", "formula": "SiC2H9N", "covered_by": "Si*, 18 in the cell, or 11.8 a nm²", "face": "TaSi₂(10-12)", "about": "Part of a network of reactions for the thermal atomic layer deposition of TaSi2 on itself. The slab was cut from the crystal at rev-vdW-DF2's lattice (a = 4.800, c = 6.586 Å), and is 7.6 Å thick, with its lowest 52% of atoms held and Si outermost. In rev-vdW-DF2 it had the lowest surface energy of 24 endings of 6 low-index faces that aren't polar, each in its smallest cell, at chemical potentials midway between those of the film's equilibria with its two neighbouring solids. In rev-vdW-DF2's tests of this slab with Cl, CO and an adatom, a finer k-mesh than the energies' moved an energy of adsorption by up to 0.009 eV (0.6%), a wider cell (where the site was the same) by 0.01 eV (0.7%), and more held layers by 0.06 eV (3.8%), where the percentages are of those energies' mean size.", "method": "Plane-wave PAW DFT in our DFT code. rev-vdW-DF2 made the structures and vibrations, from starts that learned potentials proposed, and r²SCAN+rVV10, optB88-vdW and RPBE are single points on those structures. optB88-vdW is close kin to rev-vdW-DF2, so their agreement shows little. RPBE has no dispersion, so it binds large fragments too weakly, to the slab and to each other. A star marks what is adsorbed. Energies are electronic, with no zero-point energy unless they say so. PET-MAD ran with D3 dispersion. The slab is Ta27Si60, with its lowest 45 atoms held, in a cell of 1.53 nm² by 27.5 Å, with a dipole correction. Its k-mesh is 2×2 shifted for structures and 3×3 shifted for energies, which are extrapolated from a Gaussian smearing of 0.2 eV. Each energy had a search for lower electronic states. rev-vdW-DF2's also tested for a magnet, and the other methods have spin only where it found one. In a bond or a structure the slab's atoms are marked (s) and the layer's (l), and z is from the slab's highest atom under the layer alone. Atoms count as bonded within 1.22 times the sum of their covalent radii plus 0.1 Å, and hollows of different stacking aren't told apart. Wavenumbers are with the slab held still, so by the reduced mass the stretch of a bond to one of its atoms is too low, by up to about half where that atom is much the lighter. The layer is held still too, so the stretch of a heavy atom's bond to one of its light atoms can be several times too low. The layer serves as the surface. Its atoms stay near their places in the lowest arrangement found in which all touch the slab, and none of the slab's moves by over about 1.8 Å. Each energy is taken against that layer alone. Whatever the equation names is added to the whole layer. Whether such a layer would form, or last at a process's temperature, isn't tested here.", "the_layer_alone_in_rev-vdW-DF2": {"copies_by_their_bonds": {"Si to 1 Si and 1 Ta": 5, "Si to 3 Si and 1 Ta": 4, "Si to 2 Si and 2 Ta": 4, "Si to 1 Si": 2, "Si to 4 Si and 2 Ta": 1, "Si to 1 Si and 2 Ta": 1, "no bond to the slab": 1}, "contacts_of_bonding_length_between_copies": {"Si–Si": 20}, "it_rebuilds_the_face": "It moves atoms of the slab by up to about 1.6 Å."}, "known_errors": ["Against 9 binding energies of H, O and small molecules on Ru, Rh and Ir, derived from measurements, the mean absolute error was 0.33 eV (29% of the mean size) in rev-vdW-DF2, 0.49 (43%) in r²SCAN+rVV10, 0.33 (29%) in optB88-vdW and 0.29 (25%) in RPBE. In rev-vdW-DF2, all of them were too strong. RPBE's error is mostly that of NH₃ and two alkanes, which it binds too weakly or not at all. In rev-vdW-DF2, 7 differences between them of over 0.2 eV (0.61 on average) were 25% off, and 100% had the right sign. So rev-vdW-DF2 missed our pass mark (0.2 eV and 25%, with differences under 50% off and 85% right in sign). Trends between faces are barely tested. No measured case had a halogen, a precursor or a large ligand, or was on Mo or a compound.", "That check is of clean faces. Among spectators only two values were checked, water's binding among O on Ru and CO's barrier to burning among O on Rh (with 0.44 of a layer, against the measured 0.5), and the mean absolute error was 0.18 eV (20% of the mean size) in rev-vdW-DF2, 0.33 (37%) in r²SCAN+rVV10, 0.18 (21%) in optB88-vdW and 0.27 (30%) in RPBE. These are too few for a pass.", "A lower arrangement may exist. A fragment that is no step's reactant has seldom had such a start.", "Of 161 random states and tops on covered faces, a search twice as long from another seed found one lower by over 0.1 eV for 29 (18%), by 1.12 eV at most, and only a higher one for 25. It found one for 1 of the 2 that had none.", "In 14 random cases with no spin in the narrower cells, VASP's r²SCAN+rVV10 gave the saddles' heights over their two ends within 0.008 eV of this program's on average (1.0% of their mean size), and 0.04 eV at worst."], "search": "The learned potential PET-MAD relaxed 112 starts, and then 64 changes to the lowest. The starts brought the free molecule down onto the layer, so a lower form may lie behind a barrier. Another learned potential relaxed the lowest again, with more starts. DFT relaxed 5 of the proposed structures.", "reaction": "SiH3N(CH3)2(g) → SiH3N(CH3)2*", "its_energy_eV": {"covered": {"rev-vdW-DF2": -1.08, "r²SCAN+rVV10": -1.22, "optB88-vdW": -1.1, "RPBE": -0.1, "range": "1.12 eV, 128% of their mean size (0.14 eV without RPBE)", "signs": "agree"}, "clean": {"rev-vdW-DF2": -1.66, "r²SCAN+rVV10": -1.82, "optB88-vdW": -1.48, "RPBE": -0.51}}, "rise_from_the_clean_face_eV": {"rev-vdW-DF2": 0.58, "r²SCAN+rVV10": 0.61, "optB88-vdW": 0.38, "RPBE": 0.41, "range": "0.23 eV, 46% of their mean size (0.23 eV without RPBE)", "signs": "agree"}, "in_rev-vdW-DF2": {"bonded": "N to 1 Si", "bonded_on_the_clean_face": "N to 1 Si; Si to 1 Si and 2 Ta; H to 1 Ta (×2)", "bonds_to_the_slab_Å": {"N5–Si(l)": [1.99]}, "own_bonds_Å": {"C1–N5": 1.5, "N5–C6": 1.5, "N5–Si10": 1.84, "Si10–H11": 1.49, "Si10–H12": 1.48, "Si10–H13": 1.48}, "bader_charge_e": -0.01, "bader_charges_e": {"C1": 0.26, "N5": -1.52, "C6": 0.25, "Si10": 2.71}, "work_function_eV": {"the_layer_alone": 4.92, "with_it": 3.66}, "wavenumbers_cm-1": "40 55 79 141 154 206 208 252 262 276 328 425 597 641 680 859 889 897 911 989 1080 1095 1155 1205 1387 1413 1426 1433 1446 1451 2168 2204 2224 2921 2929 3004 3005 3007 3021", "structure_Å": "C1 0.00 0.00 3.99; H2 -0.04 -0.16 5.08; H3 -0.45 0.97 3.74; H4 1.05 0.00 3.66; N5 -0.73 -1.10 3.29; C6 -0.09 -2.42 3.62; H7 0.96 -2.40 3.28; H8 -0.11 -2.58 4.71; H9 -0.62 -3.23 3.11; Si10 -2.50 -1.11 3.81; H11 -2.45 -1.38 5.27; H12 -3.03 0.24 3.51; H13 -3.17 -2.21 3.06; Si(l) -0.67 -0.81 1.33"}, "notes": ["SiH3N(CH3)2* is bound differently on the clean face (N to 1 Si; Si to 1 Si and 2 Ta; H to 1 Ta (×2)), so the two faces' values are of unlike states."], "doubts": ["Some of these results are doubtful; see the notes after them."], "notes_on_the_results": {"doubts": ["In rev-vdW-DF2 1 of 3 starts of SiH3N(CH3)2* on the clean face didn't stay as they were. The lowest of those became SiH2N(CH3)2* + H*, 0.13 eV above the given state, which may be short-lived."]}, "run_times": ["a search for a fragment's layers with the learned potential PET-MAD (120 atoms): 3,167 s on 16 vCPUs (AMD EPYC).", "anneals by molecular dynamics, and relaxations with a learned potential, and not DFT (105 atoms): 94 s on one shared H100.", "relaxations with a learned potential, and not DFT, 2 runs (105 to 118 atoms): 2 to 25 s each on one shared H100.", "rev-vdW-DF2 relaxation of a slab in our DFT code, 10 runs (105 to 118 atoms): 73 to 890 s each on 16 vCPUs (AMD EPYC, Intel Xeon).", "rev-vdW-DF2 single point on a slab in our DFT code, with a search for lower electronic states, 4 runs (105 to 118 atoms): 32 to 657 s each on 16 vCPUs (AMD EPYC, Intel Xeon).", "a search for a fragment's poses with the learned potential PET-MAD (118 atoms): 963 s on 16 vCPUs (Intel Xeon).", "r²SCAN+rVV10 single point on a slab in our DFT code, with a search for lower electronic states, 2 runs (105 to 118 atoms): 383 to 628 s each on 16 vCPUs (Intel Xeon).", "optB88-vdW single point on a slab in our DFT code, with a search for lower electronic states, 2 runs (105 to 118 atoms): 74 to 336 s each on 16 vCPUs (AMD EPYC, Intel Xeon).", "RPBE single point on a slab in our DFT code, with a search for lower electronic states, 2 runs (105 to 118 atoms): 62 to 79 s each on 16 vCPUs (AMD EPYC).", "rev-vdW-DF2 force constants of an adsorbate by finite differences in our DFT code, 3 runs (118 atoms): 861 to 942 s each on 16 vCPUs (AMD EPYC, Intel Xeon)."]}